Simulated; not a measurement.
{"formula": "Sc2ZrRh4Zn", "space_group": "R-3m", "property": "Bader charges", "method": {"name": "r²SCAN, with Bader's analysis of the density", "program": "our DFT code", "known_error": "In our tests on over 100 crystals, our DFT code's and VASP's mean charges of an element differed by 0.01 e in the median, and by about 0.3 e at most, in perchlorates, where our DFT code's match a calculation with all the electrons."}, "notes": ["Sites are numbered by element in the order of the structure's list, and are given only where an element's atoms differ by 0.05 e or more.", "A Bader charge is not an oxidation state: in a salt it's usually smaller, and in an alloy it also counts how the atoms share the space.", "Our own script averages the atoms' charges, and gives any maximum of the density on a bond between two like atoms of a non-metal or metalloid to those atoms.", "Electrons between the atoms, as in an electride, count as an atom's unless the density has a maximum there."], "structure": {"cell": {"a": 4.489, "c": 21.957}, "sites": [["Sc", "6c", 0, 0, 0.2424], ["Zr", "3a", 0, 0, 0], ["Rh", "6c", 0, 0, 0.1227], ["Rh", "6c", 0, 0, 0.3747], ["Zn", "3b", 0, 0, 0.5]], "relaxed_in": "r²SCAN", "starting_structure": "a calculated one from the Alexandria database"}, "values": {"mean_charges_e": {"Sc": 1.58, "Zr": 1.64, "Rh": -1.25, "Zn": 0.19}, "charges_of_unlike_sites_e": {"Rh1": -1.19, "Rh2": -1.31}, "mean_basin_volumes_Å3": {"Sc": 9.8, "Zr": 12.6, "Rh": 20.6, "Zn": 13.1}}, "ground_state": {"method": "r²SCAN", "program": "our DFT code", "energy_above_hull_meV_per_atom": 31, "magnetic_order": "none"}, "run_times": {"this_property": ["Our DFT code, r²SCAN single point with Bader charges (8 atoms, 864 k-points): 22 s on 4 vCPUs (AMD EPYC)."]}}